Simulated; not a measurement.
{"formula": "Al5O6(BO3)", "space_group": "Cmc2_1", "property": "surface energy and band edges", "of": {"face": "(0 1 0)", "termination": "Al, with half a plane of O at 0.13 Å, B at 0.61 Å, half a plane of O at 1.53 Å and 2 Al at 2.58 Å beneath it as cut"}, "method": {"name": "r²SCAN on a slab, with HSE06 for the band edges that are marked so", "program": "dft", "known_error": "In our tests on ten faces, ionisation energies were on average 0.4 eV off in HSE06 and 0.8 in r²SCAN, and up to 1.1 and 1.7 too low (MgO), and seven faces' affinities 0.3 and 0.4 eV off on average, and up to 0.9 and 1.2; the surface energy is untested."}, "notes": ["The band edges are the crystal's own, and leave out the face's states in the gap.", "The cut isn't flat, but goes round some atoms.", "The cut breaks 18.3 Al–O (1.78 to 2.21 Å) bonds per nm², for the two new faces together.", "The slab is bare and stoichiometric. A learned potential (PET-OMat) chose its cut and starting positions, from which r²SCAN relaxed it, with its middle held. A reconstruction may have been missed.", "The remaining notes are on the crystal's structure and ground state.", "The gap in r²SCAN is typically 20 to 30% too narrow, by our tests."], "caution": "Some of these results are doubtful; see the notes after them.", "structure": {"cell": {"a": 5.678, "b": 14.997, "c": 7.698}, "sites": [["Al", "4a", 0, 0.0563, 0.0001], ["Al", "4a", 0, 0.2031, 0.3508], ["Al", "4a", 0, 0.2444, 0], ["Al", "8b", 0.248, 0.116, 0.6844], ["B", "4a", 0, 0.4847, 0.4623], ["O", "4a", 0, 0.0456, 0.6115], ["O", "4a", 0, 0.1478, 0.1473], ["O", "4a", 0, 0.1695, 0.8161], ["O", "4a", 0, 0.3088, 0.2489], ["O", "4a", 0, 0.4536, 0.0911], ["O", "8b", 0.2104, 0.4523, 0.398], ["O", "8b", 0.2428, 0.1903, 0.4843]], "relaxed_in": "r²SCAN", "starting_structure": "a calculated one from the Materials Project", "slab": {"atoms": 90, "thickness_A": 22.5, "surface_cell": {"a": 5.68, "b": 7.7, "gamma": 90.0}}}, "values": {"surface_energy_J_per_m2": 1.25, "ionisation_energy_eV": 8.36, "electron_affinity_eV": 2.73, "ionisation_energy_hse06_eV": 9.19, "electron_affinity_hse06_eV": 2.4, "gap_at_face_eV": 4.85, "filled_surface_states_above_valence_top_eV": 0.77, "tensile_surface_stress_averaged_over_directions_N_per_m": 2.5, "outer_atoms_move_out_from_slab_middle_A": {"Al": -1.36}}, "ground_state": {"method": "r²SCAN", "program": "dft", "energy_above_hull_meV_per_atom": 0, "magnetic_order": "none"}, "notes_on_the_results": {"notes": ["Relaxing forms new Al–O bonds of 1.89 Å in place of severed ones.", "It moves Al atoms by up to 1.9 Å, so the values are of a face that has rearranged, and may no longer end as it was cut."]}, "run_times": {"this_property": ["The learned potential PET-OMat, first guess at the structure, which DFT may not use (30 atoms): 11 s on 4 vCPUs (Intel Xeon).", "The learned potential PET-OMat, screening and relaxations of candidate slabs, 6 runs: from 2.3 min (at most 128 atoms, 1 face) to 15 min (at most 128 atoms, 12 faces) on 16 vCPUs, summing to 43 min.", "r²SCAN single point, 13 runs: from 21 s (60 atoms, 9 k-points, cell with vacuum) to 5.6 min (150 atoms, 40 k-points, cell with vacuum) on 16 vCPUs (AMD EPYC), summing to 19 min.", "r²SCAN single point, 9 runs: from 13 s (30 atoms, 48 k-points) to 11 min (30 atoms, 760 k-points) on 4 vCPUs, summing to 15 min.", "r²SCAN single point (30 atoms, 900 k-points): 4 s on one H100 GPU.", "r²SCAN relaxation in a fixed cell, 6 runs (cell with vacuum): from 25 s (90 atoms, 6 k-points, 7 steps) to 51 s (60 atoms, 6 k-points, 12 steps) on 16 vCPUs (AMD EPYC), summing to 3.6 min.", "r²SCAN single point with band energies, 3 runs (90 atoms, cell with vacuum): from 46 s (9 k-points, bands at 16 k-points) to 66 s (12 k-points, bands at 22 k-points) on 16 vCPUs (AMD EPYC), summing to 2.7 min.", "r²SCAN single point with band energies (30 atoms, 36 k-points, bands at 1 k-point): 18 s on 4 vCPUs (AMD EPYC).", "HSE06 single point with band energies (30 atoms, 36 k-points, bands at 1 k-point): 36 s on 16 vCPUs (AMD EPYC).", "HSE06 single point, 3 runs (60 atoms, cell with vacuum): from 7.0 min (4 k-points) to 8.6 min (6 k-points) on 16 vCPUs (AMD EPYC), summing to 23 min.", "Together these used 26 vCPU-hours and 4 s of an H100.", "These runs were for 6 cuts of its faces together."]}}